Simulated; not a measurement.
{"formula": "C32H18F4", "space_group": "P-1", "property": "orbital make-up of the electronic states", "method": {"name": "r²SCAN+rVV10, with Löwdin's projections of the states", "program": "our DFT code", "known_error": "In our tests on 61 crystals, our DFT code and VASP agreed within 0.05 eV on a centre and 1 point on a share nine times in ten, but another choice of orbitals often changes a share by 10 to 60% of itself, and typically moves a centre by 0.1 eV, or by 0.3 for an early metal's d and 0.7 for a metal's p."}, "notes": ["Our DFT code projects the states on free atoms' orbitals, made orthogonal by Löwdin's method, and our own script averages over energy, so counts and shares are approximate.", "A shell's centre is the mean energy of the middle 80% of its filled states, over all its element's atoms, and its marks are the means around their 10% and 90% points. Its count includes its share of the bonds, so a formally empty shell has one too.", "Energies are from the valence-band top, and states are counted down to −12 eV. A shell may have gaps between its marks, so its centre is a mean and needn't be a level. Weight in a distant band can pull a mark far out, and the centre too.", "The shares of the highest filled and the lowest empty state are means over any states that are degenerate with them. Those within 0.3 eV can differ, since a flatter band nearby can outweigh that state.", "The rest of the states lies in shells that aren't named, such as most elements' outer s, or in no orbital, as between the atoms.", "The remaining notes are on the crystal's structure and ground state.", "In a crystal of molecules, the gap in r²SCAN+rVV10 was typically 35 to 45% narrower than by G₀W₀ in our tests."], "caution": "Some of these results are doubtful; see the notes after them.", "values": {"filled_shells": {"C 2p": {"electrons_per_atom": 2.7, "centre_eV": -5.29, "lower_mark_eV": -9.8, "upper_mark_eV": -1.7}, "H 1s": {"electrons_per_atom": 0.7, "centre_eV": -6.31, "lower_mark_eV": -10.2, "upper_mark_eV": -3.5}, "F 2p": {"electrons_per_atom": 5.2, "centre_eV": -6.33, "lower_mark_eV": -9.5, "upper_mark_eV": -4.1}}, "shares_within_0.3_eV_of_the_valence_band_top_percent": {"C 2p": 99, "the rest": 1}, "shares_within_0.3_eV_of_the_conduction_band_bottom_percent": {"C 2p": 93, "F 2p": 4, "the rest": 3}, "shares_of_the_highest_filled_state_percent": {"C 2p": 99, "the rest": 1}, "shares_of_the_lowest_empty_state_percent": {"C 2p": 95, "F 2p": 2, "the rest": 3}}, "structure": {"cell": {"a": 5.742, "b": 9.026, "c": 10.723, "alpha": 104.22, "beta": 100.84, "gamma": 99.96}, "sites": [["C", "2i", 0.003, 0.3501, 0.1164], ["C", "2i", 0.0047, 0.2537, 0.4854], ["C", "2i", 0.0443, 0.5859, 0.3056], ["C", "2i", 0.0886, 0.2241, 0.0535], ["C", "2i", 0.1046, 0.6386, 0.4445], ["C", "2i", 0.1197, 0.347, 0.765], ["C", "2i", 0.1418, 0.4571, 0.2365], ["C", "2i", 0.1739, 0.1938, 0.5563], ["C", "2i", 0.2225, 0.2375, 0.6951], ["C", "2i", 0.3155, 0.203, 0.1086], ["C", "2i", 0.3299, 0.0902, 0.5121], ["C", "2i", 0.3533, 0.0219, 0.385], ["C", "2i", 0.3696, 0.4341, 0.2911], ["C", "2i", 0.4019, 0.1496, 0.7457], ["C", "2i", 0.4554, 0.3088, 0.2276], ["C", "2i", 0.4746, 0.0672, 0.6236], ["H", "2i", 0.0225, 0.8577, 0.039], ["H", "2i", 0.0381, 0.78, 0.6221], ["H", "2i", 0.1759, 0.6368, 0.9268], ["H", "2i", 0.1642, 0.3813, 0.8725], ["H", "2i", 0.2321, 0.5881, 0.4991], ["H", "2i", 0.243, 0.0383, 0.2978], ["H", "2i", 0.3835, 0.1055, 0.0592], ["H", "2i", 0.3665, 0.7062, 0.73], ["H", "2i", 0.4835, 0.5177, 0.3821], ["F", "2i", 0.294, 0.0404, 0.8014], ["F", "2i", 0.4045, 0.7567, 0.1553]], "relaxed_in": "r²SCAN+rVV10", "starting_structure": "a measured one from the Crystallography Open Database"}, "ground_state": {"method": "r²SCAN+rVV10", "program": "our DFT code", "energy_above_hull_meV_per_atom": 193, "magnetic_order": "none"}, "notes_on_the_results": {"notes": ["What a shell has below the lowest energy that is counted, as in the 2s bands of N, O and F, is left out, so its count can be short. That limit may run through a band here, so the marks and centres of H 1s may depend on it.", "The remaining notes are on the crystal's structure and ground state.", "Its volume ends 6% smaller than in the measured structure from which it began. The calculation leaves out thermal and zero-point expansion."]}, "run_times": {"this_property": ["Our DFT code, r²SCAN+rVV10 single point with density of states (54 atoms, 45 k-points, 420-point k-mesh for the density of states): 1.7 min on 16 vCPUs (AMD EPYC)."]}}